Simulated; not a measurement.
{"formula": "Ni12CuB5", "space_group": "Immm", "property": "optical response and colour of a metal", "method": {"name": "r²SCAN", "program": "dft", "known_error": "In our tests on 21 metals, its reflectance near 633 nm missed the measured one by 4 percentage points in the median, but by 19 to 28 in copper, TiN and AuAl₂, and in an earlier test by 38 in VN."}, "notes": ["The spectrum is that of independent particles, without local fields or spin–orbit coupling. The free electrons' damping isn't calculated, but taken as 0.1 eV. The transitions between bands are smeared by 0.1 eV, and their lifetimes, which would smooth peaks and dips, are left out.", "A reflectance is a flat surface's at normal incidence, and the colour is that of its mirror reflection in daylight. They and ε are means over polarisations. The film is free-standing and has that mean ε, and the sunlight is AM1.5G. The sphere is far smaller than the wavelength, and a value for a range is a mean over photon energy.", "The lowest plasmon is taken as the first energy at which ε₁ rises through zero with an ε₂ under 2, or under 5 if that zero is sharp. The strongest peak of energy loss can lie far higher. Over 8 eV ε₁ often grazes zero, so the plasmon can be many eV wide, and another zero could have counted. Its energy hasn't been tested against measurement."], "values": {"unscreened_plasma_energy_of_free_electrons_eV": 2.68, "least_unscreened_plasma_energy_over_polarisations_eV": 2.32, "polarisation_of_plasmon_and_onset": "along a", "lowest_plasmon_eV": 17.06, "interband_onset_eV": null, "reflectance_percent": {"450 nm": 58, "550 nm": 62, "633 nm": 64, "650 nm": 65}, "permittivity_at_633_nm": {"ε1": -9.1, "ε2": 22}, "interband_ε2": {"0.5 eV": 117, "0.75 eV": 87, "1 eV": 52, "1.25 eV": 42, "1.5 eV": 32, "2 eV": 21, "3 eV": 10, "5 eV": 6.7}, "plasmonic_quality_−ε1/ε2_at_633_nm": 0.41, "colour_CIELAB": {"L*": 83, "a*": 0, "b*": 4, "C*": 4}, "sunlight_absorbed_by_an_opaque_piece_percent": 34, "daylight_through_a_10_nm_film_percent": 22, "width_of_hyperbolic_range_eV": 0.0, "absorption_of_a_small_sphere_in_water_um2_per_um3": {"400 to 700 nm": 17, "700 to 1350 nm": 3.9}, "mean_interband_ε2_from_800_to_2500_nm": 63}, "structure": {"cell": {"a": 6.61, "b": 6.631, "c": 7.435}, "sites": [["Ni", "8l", 0, 0.1874, 0.2733], ["Ni", "8m", 0.3095, 0, 0.1775], ["Ni", "8n", 0.2166, 0.3168, 0], ["Cu", "2a", 0, 0, 0], ["B", "2c", 0.5, 0.5, 0], ["B", "4h", 0, 0.3484, 0.5], ["B", "4j", 0.5, 0, 0.3801]], "relaxed_in": "r²SCAN", "starting_structure": "a calculated one from the Alexandria database"}, "ground_state": {"method": "r²SCAN", "program": "dft", "energy_above_hull_meV_per_atom": 50, "magnetic_order": "none"}, "notes_on_the_results": {"notes": ["The free electrons' plasma energy is 2.68 eV (3.0 along a, 2.6 along b and 2.3 along c). The plasmon is given for light polarised along a, where the crystal conducts best. That polarisation's ε₁ first rises through zero at 0.40 eV, but with an ε₂ of 146 that is too damped to count as a plasmon. The lowest zero that is sharp, or has little loss, is the plasmon at 17.06 eV.", "For light polarised along a, the ε₂ of the transitions between bands is already over 1 at 0.3 eV, the lowest energy that is looked at, so no onset is given. A clear window, in which it stays under 1 just above the plasmon, is looked for only where the plasmon lies under 5 eV.", "At 633 nm, depending on the polarisation, it reflects 66% along a, 62% along b and 65% along c, a contrast of 4 points.", "The absorption of a small sphere of it in water has no strong, clear peak between 0.5 and 5 eV, but rises to 60 μm² per μm³ by 5 eV. The sphere's plasmon needs ε₁ near −3.5 and a small ε₂.", "From 4.49 eV to 8 eV, the highest that is looked at, ε₁ is negative for one polarisation and positive for another, and that is the widest of several such stretches. But to count as hyperbolic it has to be larger in size than ε₂ in both, and no such range is 0.05 eV wide. Within that stretch it comes nearest at 6.76 eV, where ε is −1.9 + 5.5i along a, 0.93 + 5.5i along b and −1.0 + 5.6i along c."]}, "run_times": {"this_property": ["r²SCAN single point with independent-particle optics (18 atoms, 432 k-points, 245 bands, k·p interpolation between the k-points): 3.6 min on 16 vCPUs (Intel Xeon)."]}}